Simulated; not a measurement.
{"formula": "CaZnGe", "space_group": "P6_3/mmc", "property": "orbital make-up of the electronic states", "method": {"name": "r²SCAN, with Löwdin's projections of the states", "program": "our DFT code", "known_error": "In our tests on 61 crystals, our DFT code and VASP agreed within 0.05 eV on a centre and 1 point on a share nine times in ten, but another choice of orbitals often changes a share by 10 to 60% of itself, and typically moves a centre by 0.1 eV, or by 0.3 for an early metal's d and 0.7 for a metal's p."}, "notes": ["Our DFT code projects the states on free atoms' orbitals, made orthogonal by Löwdin's method, and our own script averages over energy, so counts and shares are approximate.", "A shell's centre is the mean energy of the middle 80% of its filled states, over all its element's atoms, and its marks are the means around their 10% and 90% points. Its count includes its share of the bonds, so a formally empty shell has one too.", "In our tests against measurement (in arXiv:1505.05245 and arXiv:2007.11150), r²SCAN put the d states of Zn and Cd 1.6 to 3.2 eV too high.", "Energies are from the Fermi level, and states are counted down to −17 eV. A shell may have gaps between its marks, so its centre is a mean and needn't be a level. Weight in a distant band can pull a mark far out, and the centre too.", "Densities of states are of both spins, and are converged to about 5%, except beside narrow peaks and in dips. Those at the Fermi level are averaged over about 0.1 eV, so beside a steep edge they take in its tail.", "The rest of the states lies in shells that aren't named, such as most elements' outer s, or in no orbital, as between the atoms. Most metals' empty p shells aren't projected on, so their neighbours' counts and shares take in part of that weight.", "The empty d shell of Ca is projected on for the shares, and not for the counts.", "The d shell of Ca is wide enough to take in part of the neighbours' states, so its weight at the Fermi level can be too high."], "caution": "The crystal's structure or ground state is in some doubt; see the notes after the results.", "structure": {"cell": {"a": 4.256, "c": 8.266}, "sites": [["Ca", "2a", 0, 0, 0], ["Zn", "2c", "1/3", "2/3", 0.25], ["Ge", "2d", "1/3", "2/3", 0.75]], "relaxed_in": "r²SCAN", "starting_structure": "a calculated one from the Materials Project"}, "values": {"filled_shells": {"Zn 3d": {"electrons_per_atom": 10.0, "centre_eV": -8.01, "lower_mark_eV": -8.2, "upper_mark_eV": -7.7}, "Ge 4s": {"electrons_per_atom": 1.7, "centre_eV": -8.95, "lower_mark_eV": -10.2, "upper_mark_eV": -4.6}, "Ge 4p": {"electrons_per_atom": 4.3, "centre_eV": -2.59, "lower_mark_eV": -5.6, "upper_mark_eV": -1.1}}, "states_at_the_fermi_level_per_eV_per_atom": 0.095, "mean_states_per_eV_per_atom_in_ranges_from_the_fermi_level": {"−1.5 to 0 eV": 0.3, "−0.3 to 0 eV": 0.035, "0 to 0.3 eV": 0.4, "0 to 1.5 eV": 0.39}, "shares_at_the_fermi_level_percent": {"Ca 3d": 52, "Ge 4p": 15, "Zn 3d": 1, "the rest": 32}, "states_at_the_fermi_level_per_eV_per_atom_of_its_element": {"Ca 3d": 0.15, "Zn 3d": 0.002, "Ge 4s": 0.001, "Ge 4p": 0.043}}, "ground_state": {"method": "r²SCAN", "program": "our DFT code", "energy_above_hull_meV_per_atom": 0, "magnetic_order": "none"}, "notes_on_the_results": {"notes": ["Within 1.5 eV of the Fermi level the density of states, per eV and atom and averaged over about 0.1 eV, is highest (0.77) at −1.30 eV. Within 1.5 eV of the Fermi level it is lowest (0.031) at −0.15 eV.", "The remaining notes are on the crystal's structure and ground state.", "Learned potentials relaxed some other structures of this formula and put them higher, and DFT didn't calculate them, so one may still be lower."]}, "run_times": {"this_property": ["Our DFT code, r²SCAN single point with density of states, 2 runs (6 atoms, 500 k-points, 2,592-point k-mesh for the density of states): 17 to 18 s each on 4 vCPUs (AMD EPYC).", "Of these, the runs added for the analysis of the shells used 68 vCPU-seconds.", "Of these, the runs added for the analysis of the Fermi level used 72 vCPU-seconds."]}}